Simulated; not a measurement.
{"formula": "CsNa2Bi", "space_group": "Pmmn", "property": "effective masses", "method": {"name": "r²SCAN+rVV10 without spin–orbit coupling or phonons, as the bare bands' conductivity masses, averaged over each edge's carriers at 300 K", "program": "The DFT code and BoltzTraP2 26.3.1", "known_error": "In our tests on two lead chalcogenides, of whose gaps spin–orbit coupling takes much, masses without it were about four times the measured ones or more."}, "notes": ["A carrier's mass is the harmonic mean over directions.", "The distance to the next band is the least at one k-point, among the states within 0.1 eV of the edge.", "Coordinates of k are in the reciprocal axes of the conventional cell.", "The remaining notes are on the crystal's structure and ground state.", "The ground state's two gaps alone don't show whether spin–orbit coupling has inverted the bands.", "Without spin–orbit coupling, the gap in r²SCAN+rVV10 of a compound of Pb, Bi or Po can be far wider than the real one, as it is in PbTe and Bi₂Te₃.", "With spin–orbit coupling a gap in r²SCAN+rVV10 is usually too narrow, unless the bands are inverted, so it needn't be nearer the real one than the gap without."], "caution": "Some of these results are doubtful; see the notes after them.", "structure": {"origin_choice": 2, "cell": {"a": 5.469, "b": 7.731, "c": 7.537}, "sites": [["Cs", "2a", 0.25, 0.25, 0.0962], ["Na", "4e", 0.25, 0.0384, 0.61], ["Bi", "2b", 0.25, 0.75, 0.3033]], "relaxed_in": "r²SCAN+rVV10", "starting_structure": "a calculated one from the Alexandria database"}, "values": {"electron_mass_mₑ": 0.11, "electron_masses_by_direction_mₑ": {"along a": 0.099, "along c": 0.11, "along b": 0.15}, "electron_density_of_states_mass_mₑ": 0.11, "effective_density_of_conduction_states_at_300_K_per_cm3": 8.8e+17, "conduction_bottom_at": "Γ", "distance_to_the_next_conduction_band_eV": 0.84, "hole_mass_mₑ": 0.82, "hole_masses_by_direction_mₑ": {"along a": 0.32, "along b": 2.0, "along c": 26}, "hole_density_of_states_mass_mₑ": 2.5, "effective_density_of_valence_states_at_300_K_per_cm3": 9.7e+19, "valence_top_at": "zone-boundary point k = (0, 0, 0.5)", "distance_to_the_next_valence_band_eV": 0.1}, "ground_state": {"method": "r²SCAN+rVV10", "program": "dft", "energy_above_hull_meV_per_atom": 3, "magnetic_order": "none"}, "notes_on_the_results": {"notes": ["Spin–orbit coupling, which is left out, takes much of HSE06's gap, so the real masses may be far from these, and even several times lighter.", "Spin–orbit coupling may invert these bands, which would make these masses false."]}, "run_times": {"this_property": ["r²SCAN+rVV10 single point with band energies, 2 runs (8 atoms, 72 k-points): 14 s (bands at 1 k-point) and 20 s (bands at 39 k-points) on 4 vCPUs (Intel Xeon).", "r²SCAN+rVV10 single point with band energies, 5 runs (8 atoms, 72 k-points): from 12 s (bands at 206 k-points) to 25 s (bands at 320 k-points) on 16 vCPUs (Intel Xeon), summing to 95 s.", "BoltzTraP2, band interpolation and Boltzmann transport (8 atoms, 5 bands, 715 irreducible k-points): 13 s on 4 vCPUs (Intel Xeon).", "Together these used 28 vCPU-minutes."]}}